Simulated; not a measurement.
{"formula": "Ca2Zn3Si", "space_group": "Fmmm", "property": "Bader charges", "method": {"name": "r²SCAN, with Bader's analysis of the density", "program": "our DFT code", "known_error": "In our tests on over 100 crystals, our DFT code's and VASP's mean charges of an element differed by 0.01 e in the median, and by about 0.3 e at most, in perchlorates, where our DFT code's match a calculation with all the electrons."}, "notes": ["Sites are numbered by element in the order of the structure's list, and are given only where an element's atoms differ by 0.05 e or more.", "A Bader charge is not an oxidation state: in a salt it's usually smaller, and in an alloy it also counts how the atoms share the space.", "Our own script averages the atoms' charges, and gives any maximum of the density on a bond between two like atoms of a non-metal or metalloid to those atoms.", "Electrons between the atoms, as in an electride, count as an atom's unless the density has a maximum there."], "values": {"mean_charges_e": {"Ca": 1.37, "Zn": -0.53, "Si": -1.16}, "charges_of_unlike_sites_e": {"Zn1": -0.47, "Zn2": -0.56}, "mean_basin_volumes_Å3": {"Ca": 14.0, "Zn": 22.6, "Si": 28.6}}, "structure": {"cell": {"a": 7.467, "b": 8.794, "c": 15.146}, "sites": [["Ca", "8f", 0.25, 0.25, 0.25], ["Ca", "8g", 0.2429, 0, 0], ["Zn", "8i", 0, 0, 0.1691], ["Zn", "16m", 0, 0.2451, 0.4163], ["Si", "8i", 0, 0, 0.3354]], "relaxed_in": "r²SCAN", "starting_structure": "a calculated one from the Alexandria database"}, "ground_state": {"method": "r²SCAN", "program": "our DFT code", "energy_above_hull_meV_per_atom": 40, "magnetic_order": "none"}, "run_times": {"this_property": ["Our DFT code, r²SCAN single point with Bader charges (12 atoms, 400 k-points): 13 s on 16 vCPUs (AMD EPYC)."]}}